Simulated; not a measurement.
{"formula": "Ba4Ga4SnSe12", "space_group": "P-42_1c", "property": "the gap in a hybrid made for molecules, with unscreened exchange at long range", "method": {"name": "a long-range corrected hybrid, starting from the crystal as relaxed in r²SCAN+rVV10", "program": "dft", "settings": {"hybrid": "CAM-B3LYP"}, "run_in": "CAM-B3LYP", "as_run": ["The DFT code calculated the crystal as relaxed in r²SCAN+rVV10, with no atom moved, in CAM-B3LYP, which has 19% exact exchange at short range and 65% at long range, with parameters fitted to molecules."], "in_general": "CAM-B3LYP (Yanai et al., 2004) and LC-ωPBE (Vydrov and Scuseria, 2006) lack a crystal's screening. Spin–orbit coupling and zero-point motion are left out. Allowing for those, in our tests CAM-B3LYP's gaps were 1 to 3 eV too wide in semiconductors and main-group oxides, and LC-ωPBE's 4 to 5, reaching 5 and 7 with partly filled d shells. CAM-B3LYP was within about 1 eV in alkali halides and alkaline-earth fluorides. The DFT code gives the levels and the moments. Our own scripts find the band edges, taking levels between the k-mesh's points from a like hybrid of shorter range."}, "notes": ["The DFT code calculated the crystal as relaxed in r²SCAN+rVV10, with no atom moved, in CAM-B3LYP, which has 19% exact exchange at short range and 65% at long range, with parameters fitted to molecules."], "values": {"band_gap_by_CAM-B3LYP_in_eV": 5.0}, "structure": {"cell": {"a": 13.663, "c": 6.487}, "sites": [["Ba", "8e", 0.0207, 0.3062, 0.4534], ["Ga", "8e", 0.1431, 0.7556, 0.9477], ["Sn", "2a", 0, 0, 0], ["Se", "8e", 0.0138, 0.6417, 0.9559], ["Se", "8e", 0.0919, 0.8947, 0.7422], ["Se", "8e", 0.1961, 0.794, 0.2924]], "relaxed_in": "r²SCAN+rVV10", "starting_structure": "a measured one from the Crystallography Open Database"}, "notes_on_the_results": {"notes": ["Band gap (CAM-B3LYP): 5.00 eV, direct, at Γ. r²SCAN+rVV10's own gap is 1.93 eV, and direct."]}, "run_times": {"this_calculation": ["CAM-B3LYP single point (42 atoms, 4 k-points): 3.9 min on 32 vCPUs (AMD EPYC).", "The DFT code, double-range-separated hybrid single point with band energies (42 atoms, 4 k-points, bands at 6 k-points): 6.9 min on 32 vCPUs (AMD EPYC).", "Together these used 5.7 vCPU-hours."]}}